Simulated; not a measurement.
{"formula": "C8H22MnSi2", "space_group": "P-1", "property": "magnetocrystalline anisotropy and orbital moments", "method": {"name": "r²SCAN with spin–orbit coupling, in the projected form, by second variation", "program": "dft", "known_error": "On insulators with first-row d³ or high-spin d⁵ ions in our tests, it missed the measured anisotropy by up to 0.35 meV per magnetic atom. On eight of those in the DFT code, second variation missed by up to 0.13 meV, which was half of that crystal's measured value, and gave the wrong sign for one with a tiny anisotropy. r²SCAN has no unique form for spins that can tilt. On 60 random magnets with small cells, in the DFT code but with older PAW data and coarser k-meshes, the spin–orbit part in its multicollinear form, which we trust less, differed from the projected form's by a median of 21%, and had the other sign for 6. In the projected form, second variation came within 10% of self-consistent runs for 56 of the 58 of those that had both."}, "notes": ["The anisotropy is for 0 K, and includes the dipolar energy. We haven't tested the orbital moments against measurements.", "The remaining notes are on the crystal's structure and ground state.", "Without a U, the gap in r²SCAN+rVV10 of a compound with moments on an open d shell can be several times too narrow.", "r²SCAN+rVV10 can choose the wrong magnetic order, or give one to a crystal that really has none."], "values": {"anisotropy_constant_MJ_per_m3": 0.014, "anisotropy_energy_meV_per_magnetic_atom": 0.025, "easy_axis": "[−0.10 0.18 1]", "hard_axis": "[1 0.03 0.14]", "direction_is_clear_of_the_known_error": false, "orbital_moments_μB": {"spins along [−0.10 0.18 1]": {"Mn": 0.003}, "spins along [0.09 1 0.13]": {"Mn": 0.003}}}, "structure": {"cell": {"a": 5.555, "b": 10.14, "c": 10.914, "alpha": 106.69, "beta": 101.99, "gamma": 91.19}, "sites": [["Mn", "2i", 0.2487, 0.4788, 0.4992], ["Si", "2i", 0.0421, 0.2132, 0.2344], ["Si", "2i", 0.4356, 0.3197, 0.724], ["C", "2i", 0.0622, 0.6595, 0.6272], ["C", "2i", 0.1911, 0.2965, 0.1327], ["C", "2i", 0.2324, 0.1555, 0.6365], ["C", "2i", 0.231, 0.9032, 0.8784], ["C", "2i", 0.268, 0.101, 0.2984], ["C", "2i", 0.262, 0.442, 0.8302], ["C", "2i", 0.297, 0.7214, 0.1607], ["C", "2i", 0.4508, 0.6048, 0.3946], ["H", "2i", 0.0674, 0.1691, 0.5683], ["H", "2i", 0.0838, 0.3753, 0.1027], ["H", "2i", 0.0833, 0.4574, 0.7745], ["H", "2i", 0.1278, 0.7295, 0.578], ["H", "2i", 0.1712, 0.1156, 0.709], ["H", "2i", 0.1796, 0.97, 0.9655], ["H", "2i", 0.2314, 0.6292, 0.6834], ["H", "2i", 0.1944, 0.05, 0.36], ["H", "2i", 0.2096, 0.2178, 0.0433], ["H", "2i", 0.2277, 0.3992, 0.9068], ["H", "2i", 0.1925, 0.6262, 0.0946], ["H", "2i", 0.1698, 0.7843, 0.2116], ["H", "2i", 0.3069, 0.9694, 0.8299], ["H", "2i", 0.3326, 0.076, 0.5818], ["H", "2i", 0.3077, 0.0205, 0.2159], ["H", "2i", 0.286, 0.54, 0.3272], ["H", "2i", 0.3803, 0.8447, 0.9119], ["H", "2i", 0.3758, 0.344, 0.1855], ["H", "2i", 0.3647, 0.543, 0.879], ["H", "2i", 0.3799, 0.6956, 0.4552], ["H", "2i", 0.3624, 0.7771, 0.1], ["H", "2i", 0.4434, 0.1587, 0.3552]], "relaxed_in": "r²SCAN+rVV10", "starting_structure": "a measured one from the Crystallography Open Database"}, "ground_state": {"method": "r²SCAN+rVV10", "program": "dft", "energy_above_hull_meV_per_atom": 85, "magnetic_order": "antiferromagnetic"}, "notes_on_the_results": {"notes": ["In the calculated order, spins are opposed in all of the Mn–Mn pairs at 2.81 Å. The real crystal's pattern can be another.", "Spin–orbit coupling is added to the collinear state by second variation. In r²SCAN the spin moments within atomic spheres are Mn ±3.91 μB. Without spin–orbit coupling, and on a rough k-mesh, the gap is about 3.2 eV.", "The easiest direction comes out as [−0.10 0.18 1]. Spins along [0.09 1 0.13] cost 0.0251 meV per magnetic atom more, and along [1 0.03 0.14], the hardest, 0.2058. The barrier between the first two is K = 0.0140 MJ/m³. K is less than semilocal functionals usually miss by in an insulator, so which direction is easier isn't settled.", "In meV per magnetic atom, the energy along [0.09 1 0.13] less that along [−0.10 0.18 1] is made of +0.0237 from spin–orbit coupling in second variation and +0.0014 from the dipolar fields between the atoms (without a sample's shape). Half the change in each element's spin–orbit energy is Mn +0.0236, Si +0.0003, C −0.0004, H +0.0000. That splits what two elements cause together equally between them, and would add up to the first part if second order were exact.", "Orbital moments are means over a site's atoms, projected on orthogonalised (Löwdin) atomic orbitals, in second variation, and positive where parallel to the atom's spin.", "The dipolar part is summed over the spin density of the run without spin–orbit coupling. It leaves out each atom's field on itself, taking an atom to be all the points that lie nearest to it. With touching spheres as the atoms, it would be −0.0025 meV per magnetic atom, in place of +0.0014.", "In its projected form, r²SCAN sees the spin density only along the direction that is being tested, so a tilt of the spins away from that direction has no exchange field.", "The finest k-mesh has 128 points, with a smearing of 0.05 eV. The directions are compared by their free energies at that smearing. The PAW data and the cutoff, of 561 eV, are the defaults of the DFT code.", "The remaining notes are on the crystal's structure and ground state.", "Its volume ends 8% smaller than in the measured structure from which it began. The calculation leaves out thermal and zero-point expansion."]}, "run_times": {"this_property": ["r²SCAN single point (66 atoms, 16 k-points, spin-polarised): 41 s on 4 vCPUs (Intel Xeon).", "NumPy and SciPy, dipolar sum over the spin density: 2.0 min on 4 vCPUs (Intel Xeon).", "r²SCAN single point with force-theorem magnetic anisotropy, continued from the converged state, 2 runs (66 atoms, 16 k-points, spin-polarised): 2.2 min and 10 min (128-point k-mesh for the non-self-consistent bands) on 4 vCPUs (Intel Xeon).", "Together these used 60 vCPU-minutes."]}}